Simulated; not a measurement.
{"formula": "Li2Cr2O7·2H2O", "space_group": "C2/c", "property": "large polarons", "method": {"name": "r²SCAN, by Fröhlich's model and Feynman's solution of it, from the band masses, the Born charges and the vibrations at Γ", "program": "dft", "known_error": "In our tests on six simple semiconductors and halides, the electrons' coupling lay within 20% of the value that follows from measurements in five (listed by Devreese, arXiv:cond-mat/0004497) and was half of it in CuCl (whose measured phonon we took from memory), and holes, edges of d or f bands and compounds of Pb, Bi or Po weren't tested."}, "notes": ["Masses are in electron masses, at the polar phonons' energy from each band edge, and α is the Fröhlich coupling. The model leaves out short-range forces, which can trap a carrier whatever its α.", "Here k is in the reciprocal vectors of the cell that is given.", "The remaining notes are on the crystal's structure and ground state.", "In a chromate or an alkali metal's vanadate, the gap in r²SCAN can be too wide, as four were by 15 to 23% in our tests."], "caution": "The crystal's structure or ground state is in some doubt; see the notes after the results.", "values": {"electron_frohlich_coupling": 5.9, "electron_polaron_binding_meV": null, "electron_polaron_mass_m_e": null, "hole_frohlich_coupling": 7.84, "hole_polaron_binding_meV": null, "hole_polaron_mass_m_e": null, "mean_longitudinal_polar_phonon_meV": 62}, "structure": {"cell": {"a": 7.443, "b": 7.714, "c": 12.672, "beta": 95.91}, "sites": [["Li", "4c", 0.25, 0.25, 0], ["Li", "4e", 0, 0.7333, 0.25], ["Cr", "8f", 0.1283, 0.366, 0.3602], ["O", "4e", 0, 0.4645, 0.25], ["O", "8f", 0.0053, 0.298, 0.0584], ["O", "8f", 0.1027, 0.1164, 0.8697], ["O", "8f", 0.2456, 0.208, 0.3192], ["O", "8f", 0.2388, 0.0125, 0.0861], ["H", "8f", 0.0025, 0.0671, 0.6013], ["H", "8f", 0.1706, 0.0143, 0.8513]], "relaxed_in": "r²SCAN", "starting_structure": "a calculated one from the Materials Project"}, "ground_state": {"method": "r²SCAN", "program": "dft", "energy_above_hull_meV_per_atom": 0, "magnetic_order": "none"}, "notes_on_the_results": {"notes": ["ε∞ is 2.93 and ε₀ is 6.60, and 1/ε∞ − 1/ε₀, as a mean over directions, is 0.190. The longitudinal polar modes that screen most lie between 26 and 130 meV. One mean stands for them only roughly.", "Electrons, at the zone-boundary point k = (0, 1, 0): the conductivity mass is 5.4, and α uses ⟨√m⟩² = 3.9. Summed over the polar modes, α is 5.90, and with a mean phonon of 62 meV the length √(ħ/2mω) is 4.0 Å. The polaron is bound by 406 meV, and its mass is 35. The polaron's binding and mass count as no value, since so strongly coupled a carrier may well trap itself and hop, which a large polaron's model doesn't describe. Another valley at the zone-boundary point k = (0.5, 0.5, −0.5), 0.08 eV further from the gap, is left out.", "Holes, at Γ: the conductivity mass is 9.4, and α uses ⟨√m⟩² = 7.0. Summed over the polar modes, α is 7.84, and with a mean phonon of 62 meV the length √(ħ/2mω) is 3.0 Å. The polaron is bound by 589 meV, and its mass is 270. The polaron's binding and mass count as no value, since so strongly coupled a carrier may well trap itself and hop, which a large polaron's model doesn't describe. Another valley at a point near k = (0.29, 0.29, 0.29), 0.06 eV further from the gap, is left out.", "Each band within 0.12 eV of an edge is calculated out to 0.4 Å⁻¹ from it, and interpolated smoothly between the calculated directions. The conductivity mass is from the carriers' mean squared speed in those bands, by Boltzmann's weights. Their kT is set to two fifths of the phonons' energy, so that a parabolic band's current would be carried at that energy.", "For the coupling and the range of masses, a band is taken as a parabola in each direction, which understates α and the polaron's mass where it flattens further out. Where it doesn't reach the phonons' energy, the parabola is fitted where it comes nearest to that, and is rough. In the coupling, a split-off band counts by its Boltzmann factor at 300 K, or is left out if it's over 0.04 eV away and flat in some direction. A polaron's mass is the conductivity mass times the factor that Feynman's whole solution gives for the ellipsoid that best fits its band.", "The remaining notes are on the crystal's structure and ground state.", "Learned potentials relaxed some other structures of this formula and put them higher, and DFT didn't calculate them, so one may still be lower."]}, "run_times": {"this_property": ["r²SCAN DFPT Γ-point phonons, permittivity and Born charges with their ground state (34 atoms, 30 k-points, further k-points of its own for the field's response): 1.8 min on 16 vCPUs (Intel Xeon).", "r²SCAN single point with band energies, 7 runs (34 atoms, 30 k-points): from 7 s (bands at 8 k-points) to 33 s (bands at 105 k-points) on 16 vCPUs (Intel Xeon), summing to 1.7 min.", "r²SCAN single point with band energies (34 atoms, 30 k-points, bands at 1 k-point): 15 s on 4 vCPUs (Intel Xeon).", "Together these used 56 vCPU-minutes."]}}